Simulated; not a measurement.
{"formula": "Zr3Pd2Al4", "space_group": "C2/m", "property": "relaxed structure and formation energy", "method": {"name": "r²SCAN", "program": "dft", "known_error": "On alloys and other crystals with few anions or none in our tests, it missed measured formation enthalpies by 0.05 eV per atom and volumes by 1.5% on average. Its competing phases and elements may have used any of our builds. Put on one zero, their energies agreed within 0.13 meV per atom in nine of ten, but about one magnetic run in fifty ended in another state."}, "notes": ["A learned potential took the relaxation's first steps, and DFT finished it. No distortion of lower symmetry was looked for, except any that an order of spins or orbitals brings, so the crystal may be unstable against one.", "The hull is built from a list of measured and predicted phases of these elements, in the same method. Most of those were relaxed by a learned potential and then loosely by DFT, which in a few left the potential's cell as it was.", "In our tests the cohesive energies of 22 transition metals missed by 0.4 eV per atom on average, and a compound carries its elements' errors in proportion.", "The states at the Fermi level are averaged over about 0.1 eV.", "A label such as Zr1 counts that element's sites, in the structure's order.", "The formation energy is relative to ω-Zr (lower in r²SCAN than its usual form), fcc Pd (ferromagnetic in r²SCAN, unlike the real metal; the moments lower that metal by about 10 meV per Pd atom) and fcc Al.", "Our list of phases has no other structure of this formula, so none was compared."], "structure": {"cell": {"a": 9.83, "b": 4.431, "c": 8.388, "beta": 118.8}, "sites": [["Zr", "2a", 0, 0, 0], ["Zr", "4i", 0.347, 0, 0.3207], ["Pd", "4i", 0.3821, 0, 0.7183], ["Al", "4i", 0.0886, 0, 0.4146], ["Al", "4i", 0.2876, 0, 0.9477]], "relaxed_in": "r²SCAN", "before_relaxation": {"source": "a calculated one from the Alexandria database", "space_group": "C2/m", "cell": {"a": 9.868, "b": 4.472, "c": 8.43, "beta": 119.47}, "sites": [["Zr", "2a", 0, 0, 0], ["Zr", "4i", 0.3443, 0, 0.3225], ["Pd", "4i", 0.3833, 0, 0.7191], ["Al", "4i", 0.0856, 0, 0.4125], ["Al", "4i", 0.2904, 0, 0.9509]]}}, "values": {"formation_energy_eV_per_atom": -0.678, "energy_above_hull_meV_per_atom": 93, "cohesive_energy_eV_per_atom": 5.08, "band_gap_eV": 0.0, "states_at_fermi_level_per_eV_per_atom": 0.67, "unenhanced_sommerfeld_coefficient_mJ_per_K2_per_mol_of_atoms": 1.57, "density_g_per_cm3": 6.17, "volume_Å3_per_atom": 17.79, "magnetic_order": "none", "dimensions_of_bonding": 3, "is_polar": false, "nearest_neighbours_Å": {"Pd–Al": 2.51, "Zr–Pd": 2.84, "Zr–Al": 2.89}, "neighbours": {"Zr1": "8 Al (4 at 2.93, 2 at 3.06 and 2 at 3.15 Å), 4 Pd at 3.03 Å and 2 Zr at 3.17 Å", "Zr2": "4 Pd (1 at 2.84, 2 at 3.06 and 1 at 3.18 Å), 8 Al at 2.89 to 3.06 Å and 2 Zr at 3.06 and 3.17 Å", "Pd": "5 Al at 2.51 to 3.10 Å and 6 Zr at 2.84 to 3.18 Å", "Al1": "3 Pd (2 at 2.56 and 1 at 2.78 Å), 1 Al at 2.74 Å and 6 Zr at 2.98 to 3.15 Å", "Al2": "2 Pd at 2.51 and 3.10 Å, 2 Al at 2.62 Å and 6 Zr at 2.89 to 3.06 Å"}, "shortest_distances_of_other_pairs_Å": {"Pd–Pd": 3.99}, "lowest_mixture_of_other_formulas": [{"formula": "Zr2PdAl3", "space_group": "P6_3/mmc", "share_of_atoms": 0.667, "formation_energy_eV_per_atom": -0.757, "structure_is_by_analogy": true}, {"formula": "ZrPdAl", "space_group": "P-62c", "share_of_atoms": 0.333, "formation_energy_eV_per_atom": -0.801, "structure_is_by_analogy": true}], "energy_above_that_mixture_meV_per_atom": 93}, "notes_on_the_results": {"notes": ["No lower state came from starting with parallel or opposed spins. The first, coarse run had moments, which died in the relaxation."]}, "run_times": {"relaxation_and_ground_state": ["The learned potential PET-MAD, first guess at the structure, which DFT may not use (9 atoms): 11 s on 4 vCPUs (Intel Xeon).", "r²SCAN single point, 4 runs (9 atoms): from 10 s to 12 s (both of those: 240 k-points, light settings) on 4 vCPUs (AMD EPYC), summing to 44 s.", "r²SCAN single point, 9 runs: from 6 s (9 atoms, 576 k-points) to 20 s (18 atoms, 120 k-points, spin-polarised, light settings) on 16 vCPUs (AMD EPYC), summing to 93 s.", "r²SCAN relaxation, 2 runs (9 atoms, 240 k-points, spin-polarised, 6 steps): 19 to 21 s each on 16 vCPUs (AMD EPYC).", "r²SCAN single point with band energies (9 atoms, 288 k-points, bands at 377 k-points): 11 s on 16 vCPUs (AMD EPYC).", "Together these used 42 vCPU-minutes."]}}